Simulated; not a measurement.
{"formula": "Co2ZnSi", "space_group": "Fm-3m", "property": "magnetic ground state among collinear orders", "method": {"name": "r²SCAN", "program": "dft", "known_error": "On metals of V to Ni other than oxides and halides in our tests, it told rightly whether a magnet has a net moment or is an antiferromagnet in 82 of 96, made strong magnets' net moments 14% too large on average, and gave moments to 13 of 22 that have no magnetic order. Its competing phases and elements may have used any of our builds. Put on one zero, their energies agreed within 0.13 meV per atom in nine of ten, but about one magnetic run in fifty ended in another state."}, "notes": ["The moments are spins alone, and a site's is that within a sphere whose radius is about 0.4 of its atom's shortest bond.", "r²SCAN puts the magnetic metals Cr, Fe and Co too low in energy beside many of their compounds, so one that has been made can seem unstable, most of all where that element is among its competing phases.", "Plain r²SCAN's moments in the antiferromagnetic metals that we tested were about right where the measured ones are large, but 1 to 2 μB too high where those are about 2 μB or less. Plain r²SCAN also gives moments, small or large, to many metals that have no magnetic order."], "caution": "Some of these results are doubtful; see the notes after them.", "structure": {"cell": {"a": 5.573}, "sites": [["Co", "8c", 0.25, 0.25, 0.25], ["Zn", "4a", 0, 0, 0], ["Si", "4b", 0.5, 0.5, 0.5]], "relaxed_in": "r²SCAN", "starting_structure": "a calculated one from the Alexandria database"}, "values": {"magnetic_order": "antiferromagnetic", "kind_of_order_is_decided_in_this_method": true, "net_moment_μB_per_formula_unit": 0.0, "site_moments_μB": {"Co": [0.63, -0.63]}, "list_of_orders": [{"order": "the ground state's order (spins opposed in 1/3 of the Co–Co pairs at 2.78 Å)", "energy_meV_per_magnetic_atom": -24}, {"order": "spins opposed in 2/3 of the Co–Co pairs at 2.78 Å", "energy_meV_per_magnetic_atom": -11.8}, {"order": "parallel spins (0.4 μB on Co)", "energy_meV_per_magnetic_atom": 0}, {"order": "no moments", "energy_meV_per_magnetic_atom": 16.9}]}, "ground_state": {"method": "r²SCAN", "program": "dft", "energy_above_hull_meV_per_atom": 31}, "notes_on_the_results": {"notes": ["By their coarse meshes of k-points, the list's energies can be several meV off.", "The crystal lies 31 meV per atom above another structure of this formula, one from Alexandria in space group P4/mmm.", "Spins are opposed in 1/3 of the Co–Co pairs at 2.79 Å and in 2/3 at 3.94 Å. The spins form alternating (100) layers, 2.8 Å apart.", "This is the lowest state found from seven collinear starts. The list's distances and energies, per Co, are from rougher runs with fewer k-points, on the structure relaxed from parallel spins. With the two compared states relaxed and with the full k-points, this state lies 30 meV per Co below parallel spins.", "In its magnetic order, a distortion strains the crystal by up to 1.6%, which is averaged out in the structure that is given."]}}